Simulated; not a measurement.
{"formula": "SrCaGaSi", "space_group": "Amm2", "property": "Bader charges", "method": {"name": "r²SCAN, with Bader's analysis of the density", "program": "our DFT code", "known_error": "In our tests on over 100 crystals, our DFT code's and VASP's mean charges of an element differed by 0.01 e in the median, and by about 0.3 e at most, in perchlorates, where our DFT code's match a calculation with all the electrons."}, "notes": ["A Bader charge is not an oxidation state: in a salt it's usually smaller, and in an alloy it also counts how the atoms share the space.", "Our own script averages the atoms' charges, and gives any maximum of the density on a bond between two like atoms of a non-metal or metalloid to those atoms.", "Electrons between the atoms, as in an electride, count as an atom's unless the density has a maximum there."], "structure": {"cell": {"a": 4.154, "b": 4.571, "c": 11.503}, "sites": [["Sr", "2a", 0, 0, 0], ["Ca", "2b", 0.5, 0, 0.2784], ["Ga", "2a", 0, 0, 0.7103], ["Si", "2b", 0.5, 0, 0.5821]], "relaxed_in": "r²SCAN", "starting_structure": "a calculated one from the Alexandria database"}, "values": {"mean_charges_e": {"Sr": 1.32, "Ca": 1.35, "Ga": -1.13, "Si": -1.54}, "mean_basin_volumes_Å3": {"Sr": 21.2, "Ca": 16.5, "Ga": 34.7, "Si": 36.8}}, "ground_state": {"method": "r²SCAN", "program": "our DFT code", "energy_above_hull_meV_per_atom": 24, "magnetic_order": "none"}, "run_times": {"this_property": ["Our DFT code, r²SCAN single point with Bader charges (4 atoms, 1,920 k-points): 36 s on 4 vCPUs (AMD EPYC)."]}}